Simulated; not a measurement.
{"formula": "SrPt2InSn", "space_group": "P2_1/m", "property": "plasma frequency and Fermi velocity", "method": {"name": "r²SCAN", "program": "The DFT code and BoltzTraP2 26.3.1", "known_error": "In our tests on 28 metals, its plasma frequencies missed the measured ones by 13% in the median and were mostly too high, most of all in the magnets Fe and FeSn, at 1.7 and 2.6 times the measured."}, "notes": ["BoltzTraP2 interpolated the bands from 680 irreducible k-points. The sums over the Fermi surface are at 300 K, without spin–orbit coupling. The plasma frequency is Drude's, unscreened. All electrons are taken to have one mean free path λ, which isn't calculated. Correlations that make electrons heavier are left out."], "structure": {"cell": {"a": 4.848, "b": 4.646, "c": 10.407, "beta": 93.84}, "sites": [["Sr", "2e", 0.2238, 0.25, 0.244], ["Pt", "2e", 0.2731, 0.25, 0.6251], ["Pt", "2e", 0.8329, 0.25, 0.9982], ["In", "2e", 0.3194, 0.25, 0.8847], ["Sn", "2e", 0.7553, 0.25, 0.5033]], "relaxed_in": "r²SCAN", "starting_structure": "a calculated one from the Open Quantum Materials Database"}, "values": {"plasma_frequency_eV": 4.26, "rms_fermi_velocity_1e5_m_per_s": 6.29, "resistivity_times_mean_free_path_1e-16_ohm_m2": 18.0, "lowest_plasma_frequency_eV": 2.63, "highest_plasma_frequency_eV": 5.26, "resistivity_times_mean_free_path_along_best_axis_1e-16_ohm_m2": 12.3, "resistivity_times_mean_free_path_along_worst_axis_1e-16_ohm_m2": 42.4}, "ground_state": {"method": "r²SCAN", "program": "dft", "energy_above_hull_meV_per_atom": 31, "magnetic_order": "none"}, "notes_on_the_results": {"notes": ["The plasma frequency is 5.26 eV along b, 4.46 at 6° from a and 2.63 at 6° from the normal to the ab plane, with a root mean square of 4.26. On their own k-mesh, these sums have 0.41 states per eV and atom at the Fermi level.", "The resistivity times λ is 12.3 × 10⁻¹⁶ Ω m² along b, 16.3 at 7° from a and 42.4 at 7° from the normal to the ab plane, with a harmonic mean of 18.0.", "The remaining notes are on the crystal's structure and ground state.", "The crystal lies 31 meV per atom above another structure of this formula, one from OQMD in space group P2_1/m too but with its atoms arranged differently."]}, "run_times": {"this_property": ["r²SCAN single point with band energies, 5 runs (10 atoms, 196 k-points): from 8 s (bands at 100 k-points) to 27 s (bands at 680 k-points) on 16 vCPUs (AMD EPYC), summing to 94 s.", "BoltzTraP2, band interpolation and Boltzmann transport, 3 runs (10 atoms): from 4 s (6 bands, 100 irreducible k-points) to 7 s (7 bands, 680 irreducible k-points) on 4 vCPUs (AMD EPYC), summing to 17 s.", "Together these used 26 vCPU-minutes."]}}